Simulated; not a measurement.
{"formula": "Fe15GaGe4", "space_group": "P4/mmm", "property": "magnetic moments under pressure", "method": {"name": "r²SCAN, from cells of slightly less and more volume with the shape and atoms relaxed, at 0 K", "program": "dft", "known_error": "In our tests of r²SCAN on three strongly magnetic metals, the net moment's fall with pressure was within 12% of the measured one in two of them, but three times too small in YFe₂, and in 29 crystals whose d ln m/d ln V was 1 or more, another meta-GGA found no magnetic order in half, and typically differed by a factor of two in the rest."}, "notes": ["The remaining notes are on the crystal's structure and ground state.", "r²SCAN can give a metal moments that are too large, or that the real one lacks, and can choose the wrong order."], "values": {"log_moment_slope_with_log_volume": 0.64, "hydrostatic_bulk_modulus_GPa": 163}, "structure": {"cell": {"a": 3.659, "c": 18.276}, "sites": [["Fe", "1a", 0, 0, 0], ["Fe", "2e", 0, 0.5, 0.5], ["Fe", "2g", 0, 0, 0.1996], ["Fe", "2g", 0, 0, 0.3992], ["Fe", "4i", 0, 0.5, 0.0996], ["Fe", "4i", 0, 0.5, 0.2992], ["Ga", "1c", 0.5, 0.5, 0], ["Ge", "2h", 0.5, 0.5, 0.1992], ["Ge", "2h", 0.5, 0.5, 0.3996]], "relaxed_in": "r²SCAN", "starting_structure": "a calculated one from the Alexandria database"}, "ground_state": {"method": "r²SCAN", "program": "dft", "energy_above_hull_meV_per_atom": 0, "magnetic_order": "ferromagnetic"}, "notes_on_the_results": {"notes": ["With 2% less and more volume (steps of 0.02 in ln V), and the shape and atoms relaxed, in the same magnetic order, the pressure changes by +3.42 and −3.11 GPa, which is a bulk modulus of 163 GPa. Each 1% of volume changes a by 0.33% and c by 0.35%.", "The integral of the spin density's size, which is 2.15 μB per atom, changes by −1.30% when squeezed and by +1.26% when stretched, so d ln m/d ln V is 0.64. The net moment changes by −0.389 and +0.380 μB per formula unit."]}, "run_times": {"this_property": ["r²SCAN relaxation in a fixed cell, 7 runs (20 atoms, 392 k-points, spin-polarised): from 32 s (1 step) to 63 s (3 steps) on 16 vCPUs (AMD EPYC), summing to 5.9 min."]}}